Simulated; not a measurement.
{"formula": "Ac2CdZrO6", "space_group": "P2_1/c", "property": "relaxed structure and formation energy", "method": {"name": "r²SCAN", "program": "dft", "known_error": "On oxides and halides in our tests, it missed measured formation enthalpies by 0.07 eV per atom and volumes by 1% on average."}, "notes": ["A learned potential took the relaxation's first steps, and DFT finished it. No distortion of lower symmetry was looked for, except any that an order of spins or orbitals brings, so the crystal may be unstable against one.", "The values with spin–orbit coupling rest on a further run, with no atom moved. All the others leave it out.", "The hull is built from a list of measured and predicted phases of these elements, in the same method. Most of those were relaxed by a learned potential and then loosely by DFT, which in a few left the potential's cell as it was.", "In our tests the cohesive energies of 22 transition metals missed by 0.4 eV per atom on average, and a compound carries its elements' errors in proportion.", "A label such as O1 counts that element's sites, in the structure's order.", "Our list of phases has no other structure of this formula, so none was compared.", "Actinium has no stable isotope, so this crystal is radioactive.", "The gap in r²SCAN is typically 20 to 30% too narrow, by our tests."], "values": {"formation_energy_eV_per_atom": -3.239, "energy_above_hull_meV_per_atom": 0, "cohesive_energy_eV_per_atom": 6.32, "band_gap_eV": 4.24, "gap_is_direct": false, "least_direct_gap_eV": 4.65, "density_g_per_cm3": 8.27, "volume_Å3_per_atom": 15.13, "magnetic_order": "none", "formation_energy_with_spin_orbit_eV_per_atom": -3.235, "band_gap_with_spin_orbit_eV": 4.23, "least_direct_gap_with_spin_orbit_eV": 4.63, "dimensions_of_bonding": 3, "is_polar": false, "nearest_neighbours_Å": {"Zr–O": 2.09, "Cd–O": 2.31, "Ac–O": 2.48}, "neighbours": {"Cd": "6 O (4 at 2.31 and 2 at 2.32 Å) [CdO₆ octahedron, angles 87 to 93°]", "Ac": "8 O at 2.48 to 3.05 Å [1 more O at 3.54 Å]", "Zr": "6 O (2 at 2.09, 2 at 2.10 and 2 at 2.11 Å) [ZrO₆ octahedron]", "O1": "1 Zr at 2.09 Å, 1 Cd at 2.31 Å and 3 Ac (1 at 2.51, 1 at 2.84 and 1 at 2.96 Å)", "O2": "1 Zr at 2.11 Å, 1 Cd at 2.32 Å and 3 Ac (1 at 2.51, 1 at 2.78 and 1 at 3.05 Å)", "O3": "1 Zr at 2.10 Å, 1 Cd at 2.31 Å and 2 Ac at 2.48 and 2.59 Å"}, "shortest_distances_of_other_pairs_Å": {"Cd–Ac": 3.45, "Ac–Zr": 3.47}, "lowest_mixture_of_other_formulas": [{"formula": "Ac2Zr2O7", "space_group": "Fd-3m", "share_of_atoms": 0.55, "formation_energy_eV_per_atom": -3.772, "structure_is_by_analogy": true}, {"formula": "Ac2O3", "space_group": "P-3m1", "share_of_atoms": 0.25, "formation_energy_eV_per_atom": -3.6, "structure_is_from": "the Materials Project"}, {"formula": "CdO", "space_group": "Fm-3m", "share_of_atoms": 0.2, "formation_energy_eV_per_atom": -1.257, "structure_is_from": "the Materials Project"}], "energy_above_that_mixture_meV_per_atom": -13}, "structure": {"cell": {"a": 5.905, "b": 6.086, "c": 10.266, "beta": 124.9}, "sites": [["Cd", "2a", 0, 0, 0], ["Ac", "4e", 0.2361, 0.0496, 0.7483], ["Zr", "2d", 0.5, 0, 0.5], ["O", "4e", 0.1625, 0.1888, 0.4499], ["O", "4e", 0.2537, 0.716, 0.4407], ["O", "4e", 0.3664, 0.0412, 0.2629]], "relaxed_in": "r²SCAN", "before_relaxation": {"source": "a calculated one from the Alexandria database", "space_group": "P2_1/c", "cell": {"a": 5.937, "b": 6.154, "c": 10.352, "beta": 124.61}, "sites": [["Cd", "2a", 0, 0, 0], ["Ac", "4e", 0.2332, 0.0526, 0.7473], ["Zr", "2d", 0.5, 0, 0.5], ["O", "4e", 0.1581, 0.1873, 0.4474], ["O", "4e", 0.2496, 0.7161, 0.4351], ["O", "4e", 0.3754, 0.0475, 0.2643]]}}, "notes_on_the_results": {"notes": ["Through its 6 O, Cd shares faces with 2 Ac, edges with 4 Ac, and corners with 2 Ac and 6 Zr. Through its 8 O, Ac shares faces with 1 Cd and 1 Zr, edges with 2 Cd, 4 Ac and 2 Zr, and corners with 1 Cd, 6 Ac and 1 Zr. Through its 6 O, Zr shares faces with 2 Ac, edges with 4 Ac, and corners with 6 Cd and 2 Ac.", "The formation energy is relative to hcp Cd, fcc Ac, ω-Zr (lower in r²SCAN than its usual form) and O₂ molecules.", "No moments survive from a start with parallel spins.", "The band gap is indirect, from the zone-boundary point k = (0.5, 0, 0) to Γ. The least direct gap lies at the zone-boundary point k = (0.5, 0, 0). Here k is in the reciprocal axes of the conventional cell."]}, "run_times": {"relaxation_and_ground_state": ["The learned potential PET-MAD, first guess at the structure, which DFT may not use (20 atoms): 15 s on 4 vCPUs (AMD EPYC).", "r²SCAN single point, 2 runs (20 atoms): 16 s (24 k-points) and 73 s (36 k-points, spin-polarised) on 4 vCPUs (Intel Xeon).", "r²SCAN single point (20 atoms, 140 k-points): 23 s on 16 vCPUs (Intel Xeon).", "r²SCAN relaxation (20 atoms, 36 k-points, 7 steps): 52 s on 16 vCPUs (Intel Xeon).", "r²SCAN single point with band energies (20 atoms, 36 k-points, bands at 97 k-points): 39 s on 16 vCPUs (Intel Xeon).", "r²SCAN single point with band energies (20 atoms, 36 k-points, bands at 21 k-points): 43 s on 4 vCPUs (Intel Xeon).", "r²SCAN+SOC single point with band energies (20 atoms, 24 k-points, bands at 12 k-points): 2.1 min on 16 vCPUs (Intel Xeon).", "Together these used 73 vCPU-minutes."]}}